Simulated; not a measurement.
{"formula": "GaHf3N2", "space_group": "P6_3/mmc", "property": "phonon spectrum", "method": {"name": "harmonic phonons by finite displacements in r²SCAN", "program": "The DFT code for the forces and phonopy 4.13 for the interpolation, with our own scripts for the force constants and sums", "known_error": "In our tests on crystals that r²SCAN makes metals without moments, the entropy at 298 K was typically 2% from the measured one and at worst 13% too low (13 crystals), the highest optical frequency at Γ, without any longitudinal shift, typically 4% and at worst 14% (14), and the zone's boundary wasn't tested."}, "notes": ["The force constants are from frozen waves at 8 distinct wavevectors, on a superlattice that is at least 12 Å across.", "The electrons are smeared by 0.15 eV, which weakens any anomaly that comes from the Fermi surface.", "The sums over the modes are given whether or not the crystal survives to each temperature, and leave out anharmonicity, thermal expansion and the electrons' part.", "The k-points can move a metal's low modes far: in our tests a denser mesh raised one by half in one metal, and made a large imaginary one real in another.", "An instability that the Fermi surface causes between the calculated wavevectors could be missed, as could a weak one to a uniform strain.", "The Debye temperature is that of a Debye spectrum with the same mean frequency, and can lie far from the usual one, which rests on the sound waves.", "The dispersion's lines are in the reciprocal axes of the conventional cell, and run from Γ up to the wave that doubles the primitive cell. A point with * is interpolated, which is least sure for the lowest branches, and can make a real mode imaginary.", "The values leave out spin–orbit coupling."], "values": {"has_imaginary_modes": false, "highest_frequency_cm-1": 546, "optical_frequencies_at_gamma_cm-1": [47, 47, 66, 66, 71, 92, 92, 101, 101, 102, 112, 112, 113, 113, 115, 115, 146, 166, 180, 234, 238, 488, 488, 490, 490, 500, 505, 513, 515, 524, 524, 525, 525], "frequencies_at_zone_boundary_cm-1": {"A": [28, 28, 28, 28, 43, 43, 80, 80, 80, 80, 107, 107, 107, 107, 114, 114, 114, 114, 125, 125, 175, 175, 235, 235, 488, 488, 488, 488, 502, 502, 514, 514, 525, 525, 525, 525], "M": [86, 87, 87, 87, 110, 114, 130, 131, 137, 138, 141, 146, 148, 149, 152, 157, 157, 161, 167, 173, 197, 198, 227, 228, 472, 475, 501, 502, 504, 507, 509, 511, 532, 534, 539, 541], "L": [86, 86, 87, 87, 112, 112, 130, 130, 139, 139, 140, 140, 149, 149, 156, 156, 159, 159, 170, 170, 197, 197, 227, 227, 473, 473, 501, 501, 506, 506, 510, 510, 533, 533, 539, 539]}, "dispersion_cm-1": {"(ζ, 0, 0)": {"ζ = 0": [0, 0, 0, 47, 47, 66, 66, 71, 92, 92, 101, 101, 102, 112, 112, 113, 113, 115, 115, 146, 166, 180, 234, 238, 487, 487, 490, 490, 500, 505, 513, 515, 524, 524, 525, 525], "ζ = 1/4": [74, 80, 85, 91, 96, 100, 106, 109, 114, 115, 122, 122, 130, 131, 133, 136, 140, 153, 154, 163, 164, 168, 232, 232, 479, 480, 489, 489, 490, 492, 513, 514, 515, 518, 537, 538], "ζ = 1/2": [86, 87, 87, 87, 110, 114, 130, 131, 137, 138, 141, 146, 148, 149, 152, 157, 157, 161, 167, 173, 197, 198, 227, 228, 472, 475, 501, 502, 504, 507, 509, 511, 532, 534, 539, 541]}, "(ζ, ζ, 0)": {"ζ = 0": [0, 0, 0, 47, 47, 66, 66, 71, 92, 92, 101, 101, 102, 112, 112, 113, 113, 115, 115, 146, 166, 180, 234, 238, 487, 487, 490, 490, 500, 505, 513, 515, 524, 524, 525, 525], "ζ = 1/3*": [80, 80, 100, 100, 117, 119, 134, 144, 144, 145, 145, 152, 157, 157, 166, 166, 171, 171, 185, 185, 185, 185, 225, 225, 488, 489, 492, 492, 498, 498, 533, 536, 542, 542, 545, 545], "ζ = 1/2": [86, 87, 87, 87, 110, 114, 130, 131, 137, 138, 141, 146, 148, 149, 152, 157, 157, 161, 167, 173, 197, 198, 227, 228, 472, 475, 501, 502, 504, 507, 509, 511, 532, 534, 539, 541]}, "(0, 0, ζ)": {"ζ = 0": [0, 0, 0, 47, 47, 66, 66, 71, 92, 92, 101, 101, 102, 112, 112, 113, 113, 115, 115, 146, 166, 180, 234, 238, 487, 487, 490, 490, 500, 505, 513, 515, 524, 524, 525, 525], "ζ = 1/4*": [14, 14, 22, 40, 40, 61, 71, 71, 88, 88, 103, 103, 110, 110, 111, 114, 114, 115, 115, 139, 169, 179, 234, 237, 488, 488, 489, 489, 501, 504, 513, 515, 524, 524, 525, 525], "ζ = 1/2": [28, 28, 28, 28, 43, 43, 80, 80, 80, 80, 107, 107, 107, 107, 114, 114, 114, 114, 125, 125, 175, 175, 235, 235, 488, 488, 488, 488, 502, 502, 514, 514, 525, 525, 525, 525]}}, "density_of_states": {"bin_width_cm-1": 40, "percent_of_modes": [0, 3, 19, 26, 13, 6, 0, 0, 0, 0, 0, 2, 20, 11]}, "mean_frequency_cm-1": 262, "mean_frequency_by_element_cm-1": {"Ga": 142, "Hf": 141, "N": 503}, "debye_temperature_of_the_mean_frequency_K": 502, "widest_gap_cm-1": 234, "branch_groups": [{"branches": 22, "range_cm-1": [0, 198], "kinetic_energy_percent": {"Hf": 79, "Ga": 20}}, {"branches": 2, "range_cm-1": [225, 238], "kinetic_energy_percent": {"Ga": 81, "Hf": 19}}, {"branches": 12, "range_cm-1": [472, 546], "kinetic_energy_percent": {"N": 99}}], "zero_point_energy_meV_per_atom": 48.7, "vibrational_free_energy_meV_per_atom": {"50 K": 48, "100 K": 46, "200 K": 31, "298 K": 7, "600 K": -105, "1000 K": -311}, "vibrational_entropy_J_per_K_mol_atoms": {"50 K": 2.4, "100 K": 8.7, "200 K": 19.3, "298 K": 27.2, "600 K": 43.0, "1000 K": 55.4}, "isochoric_heat_capacity_J_per_K_mol_atoms": {"50 K": 5.7, "100 K": 12.3, "200 K": 18.3, "298 K": 21.1, "600 K": 23.8, "1000 K": 24.5}, "isochoric_specific_heat_at_298_K_J_per_g_K": 0.2, "mean_on_site_force_constant_N_per_m": {"Ga": 98, "Hf": 233, "N": 211}, "rms_displacement_along_one_axis_at_298_K_Å": {"Ga": 0.092, "Hf": 0.054, "N": 0.061}, "rms_displacement_along_one_axis_at_0_K_Å": {"Ga": 0.045, "Hf": 0.027, "N": 0.05}, "rms_displacement_by_axis_at_298_K_Å": {"Ga": {"c": 0.058, "perpendicular to c": 0.104}, "Hf": {"c": 0.056, "perpendicular to c": 0.053}, "N": {"c": 0.063, "perpendicular to c": 0.061}}}, "structure": {"cell": {"a": 3.181, "c": 19.28}, "sites": [["Ga", "2b", 0, 0, 0.25], ["Hf", "2a", 0, 0, 0], ["Hf", "4f", "1/3", "2/3", 0.1362], ["N", "4f", "1/3", "2/3", 0.5666]], "relaxed_in": "r²SCAN", "starting_structure": "a calculated one from the Open Quantum Materials Database"}, "ground_state": {"method": "r²SCAN", "program": "dft", "energy_above_hull_meV_per_atom": 52, "magnetic_order": "none"}, "notes_on_the_results": {"notes": ["The zone's boundary is listed only where a wave doubles the cell. The softest mode there has 86% of its kinetic energy on Hf, and moves the atoms mostly perpendicular to c."]}, "run_times": {"this_property": ["r²SCAN single point (12 atoms, 1,024 k-points): 83 s on 4 vCPUs (Intel Xeon).", "r²SCAN single point, 46 runs: from 60 s (12 atoms, 1,024 k-points) to 20 min (48 atoms, 256 k-points) on 16 vCPUs, summing to 6.3 h.", "phonopy, phonon spectrum and thermal properties from given force constants (12 atoms): 2 s on 4 vCPUs (AMD EPYC).", "phonopy, phonon density of states from given force constants (12 atoms): 2 s on 4 vCPUs (AMD EPYC).", "phonopy, phonon dispersion from given force constants (12 atoms): 2 s on 4 vCPUs (AMD EPYC).", "Together these used 101 vCPU-hours."]}}